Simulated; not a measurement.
{"title": "A matched pair for the selective deposition of HfO₂: HfCl₄, with butanal as the inhibitor, on Ru(0001) and on SiO₂", "precursor": "HfCl₄ [hafnium tetrachloride]", "inhibitor": "butanal", "co-reactant": "H₂O [water]", "series": ["Selective deposition: HfCl₄ [hafnium tetrachloride], after butanal, on two surfaces. The first is each member in turn, and the second is amorphous SiO₂ with 4.1 OH per nm²", "Selective deposition: each precursor, after butanal, on two surfaces. The first is bare Ru(0001), and the second is amorphous SiO₂ with 4.1 OH per nm²"], "method": "Plane-wave PAW DFT, on periodic slabs. Learned potentials quenched any glass and proposed the poses and paths, and r²SCAN+rVV10 refined the lowest, so it gives the structures, bond lengths and charges. The other functionals' energies are single points on those structures, with hybrids only where the slab has a gap. A lower pose or path may exist, and only a few sorts of first reaction were searched. On a layer those were up to three sorts at what is left of the surface, and one attack on the inhibitor.", "known_errors": "Such calculations failed our test of whether they predict a measured selectivity. A kinetic rule, which we fixed beforehand, turned their energies into a call of growth on one surface, on the other, or with no selectivity. It was right for 22 of 50 published cases (44%), where always saying “no selectivity” is right for 25. Of the 25 selective cases it got 6 and had 3 backwards, and it called 9 of the other 25 selective. Where all the functionals agreed it was right for 19 of 38. On 24 further cases it got 11, as does that same guess. This tests the slabs, the energies and that rule together, and says nothing of any one energy's accuracy. The simpler comparisons of rates that are given here weren't tested themselves, and neither they nor the methods' agreement should be read as a forecast of whether or where a film grows. Each surface is one small, ideal patch, which is taken to stay as it is. A rate is that of the most reactive site that was found, however scarce, so a face with few such sites can seem as reactive as one with many. Steps, grain boundaries, dirt, later reactions, the precursor's decomposition in the gas and the growth of nuclei are left out, so a ratio of first steps' rates isn't a film's selectivity. This method's transition states missed our check against measurements: r²SCAN+rVV10 put 18 of 19, mostly of small molecules on silicon and metals, lower against the gas than experiments do, and was off by 0.38 eV on average (76% of their mean size, or 3.7 decades in a rate at 250 °C), and rev-vdW-DF2 by 0.30 eV (59%). A second check judged r²SCAN+rVV10's mean errors by pass marks that we fixed beforehand. Its measurements are mostly of small molecules, and its desorptions mostly of weakly bound ones, near 200 K. The 55 free-energy barriers to desorption from metals were 22% off, mostly too high, which passes, but is no better than guessing one value for all (rev-vdW-DF2 was 30% off, mostly too low, and misses). Without Au and Ag r²SCAN+rVV10's error is 32%, which would miss. The 31 on bare oxides and graphite were 18% off, which passes (rev-vdW-DF2 was 29% off, and misses). The 20 prefactors of desorption were 1.5 decades off, mostly too high, which only just passes, but is no better than guessing one value for all. The 16 free-energy barriers to a first reaction on metals were 26% off, mostly too low, which misses (rev-vdW-DF2 was 26% off, mostly too low, and misses). The 14 free-energy barriers to a layer's decomposition on metals were 51% off, mostly too high, which misses, and is no better than guessing one value for all (rev-vdW-DF2 was 50% off, and misses). The worst was four times too high, in a perfect layer that left its fragments no free site, and 3 more layers gave no value. The 10 chances that a precursor reacts at a collision were 4.2 decades off, too high in 8, which misses, and is no better than guessing one value for all (rev-vdW-DF2 was 4.0 decades off, too high in 8, and misses). About half of those references are our estimates from the dose that saturates a face, whereas the calculation is for its best site. The 12 chances that H₂ or CH₄ reacts at a collision with a metal were 1.6 decades off, too high in 12, which passes (rev-vdW-DF2 was 1.0 decades off, too high in 10, and passes). The 43 full layers' densities were 27% off, which misses. On metals the outcome was right for 42 of 43 molecules that react on heating, and 18 of 27 that leave whole, which misses. Another 5 of its slowest cases hadn't ended. No rate was checked for a precursor of Mo, Ru or Hf, on a native oxide, or for any precursor on a layer. The SiO₂ slab isn't in its lowest form. The values here count from the slab as it was prepared, unless they say otherwise.", "definitions": "Energies are electronic ones, in eV, with no zero-point term. A binding energy, a top and a reaction energy count from the surface and the molecule apart, and are negative where they lie lower. A reaction's top is its highest saddle, or what stands in for one, and its products may lie higher still. Its barrier is that top above the whole molecule's bound state, as it's given. No barrier was searched between that state and the gas or a path's start, so the desorption barrier is taken as the binding's size. A reaction's values are those of the site where its path was followed, and its product may lie lower at another. A table of the fastest reaction's rates takes each method's own fastest at each temperature. But on a layer each reaction's way in from the gas was followed too, and gives the top where it's the harder step. A layer's loss counts from the intact layer, with any co-reactant apart. It's that of one of the better-held molecules, so a weaker one may go sooner, and the last ones later. A method that has no value for it is given r²SCAN+rVV10's in the fates. Those and the uptakes are a freshly dosed layer's, before any co-reactant. A star marks what is bound to the surface, and ·H a molecule or ligand that has taken up a hydrogen.", "rates": {"about": "Rates are by transition-state theory, from each named method's energies on r²SCAN+rVV10's structures, with a value for each temperature. The spread is the range of the methods' logarithms. rev-vdW-DF2 and optB88-vdW are close kin, so their agreement shows little. Gases are ideal, with their translation, rigid rotation, symmetry number and spin. Calculated vibrations are r²SCAN+rVV10's harmonic ones, of the whole molecule and of the surface's light atoms that it engages. A small imaginary one counts as real, and any under 50 cm⁻¹ is raised to that. Vibrations from the clean face are r²SCAN+rVV10's harmonic ones for the same sort of state without the inhibitor, so they leave out any entropy that crowding takes. Estimated vibrations come from a rule of ours, which turns a gas's rigid motions into soft vibrations and is fitted to calculated ones, so their prefactors are only typical ones. On 919 calculated states, most of them outside that fit, it misses the free energy's thermal part by 12% on average (about 13-fold in a rate at 280 °C), and by far more with bulky ligands, so it's shifted to match a like calculated state where there is one. Every site is taken to cover 0.2 nm², to match the calculated one, to ignore its neighbours and to trap each molecule that strikes it while it's empty. Desorption follows from that by detailed balance. “At once” marks a constant over kT/h, about 10¹³ s⁻¹, where this theory fails and no spread is given. A reaction's rate is how fast an unreacted site is converted for good, if that were its only reaction. A product can fall back until its by-product leaves, or until a further step uses it up, which is assumed to take a second. Only the time that a site spends unreacted is counted, so a rate can exceed that step's. A layer's group that leaves as a molecule counts as lost only once it's in the gas. An H atom that splits off an arriving molecule on a metal is assumed not to return. The rate includes the wait for a molecule, so it can't exceed the collisions, and methods that all reach that limit may still differ on the barrier. Tunnelling, other conformers and a weakly bound molecule's free gliding are left out, so the spread isn't the whole error. These are single steps on an ideal face, and not rates of growth.", "celsius": [150, 250, 350], "pressures_Pa": {"precursor": 10, "inhibitor": 100, "co-reactant": 100}}, "surfaces": {"Ru(0001)": {"is": "bare Ru(0001)", "work_function_eV": {"r²SCAN+rVV10": 5.15}}, "SiO₂": {"is": "amorphous SiO₂ with 4.1 OH per nm²", "note": "This is one patch of 1.5 nm² of one glass, whose sites differ from each other and from other patches'. It has strained small rings, and hollows about 5 Å deep.", "slab's_band_edges_from_the_vacuum_eV": {"r²SCAN+rVV10": {"highest_filled": -8.15, "lowest_empty": -1.93}, "HSE06-D3(BJ)": {"highest_filled": -9.09, "lowest_empty": -1.75}}}}, "precursor_on_the_clean_surfaces": {"Ru(0001)": {"cell": "1.01 nm², 64 atoms before the gas, 3×3 k-points and 510 eV", "whole_molecule": {"held_by": "4 bonds between its Hf and the face's Ru and 3 bonds between its Cl and the face's Ru", "shortest_distances_Å": {"its Hf to the face's Ru": 2.54, "its Cl to the face's Ru": 2.45}, "its_most_stretched_bond": "Hf–Cl, by 10%", "bader_charge_of_the_bound_molecule_e": -0.32, "binding_energy_eV": {"r²SCAN+rVV10": -2.91, "rev-vdW-DF2": -2.4, "optB88-vdW": -2.38, "spread": "0.53 eV (18%)"}, "vibrations": "calculated", "desorption": {"log10_prefactor_per_second_at_250_C": 17.1, "log10_rate_constant_per_second": {"r²SCAN+rVV10": [-16.3, -9.9, -5.6], "rev-vdW-DF2": [-10.2, -5.0, -1.4], "optB88-vdW": [-9.9, -4.7, -1.2], "spread": [6.4, 5.2, 4.4]}}}, "fastest_reaction_by_r²SCAN+rVV10_at_250_C": {"equation": "HfCl₄ → HfCl₃* + Cl*", "doubts": ["Some of these results are doubtful; see the notes after them."], "sort": "scission of its Hf–Cl bond", "lengths_at_its_top_Å": {"Hf–Cl, parting": 4.21}, "bader_charge_of_the_gas's_atoms_at_its_end_e": -0.28, "reaction_energy_eV": {"r²SCAN+rVV10": -2.92, "rev-vdW-DF2": -2.41, "optB88-vdW": -2.32, "spread": "0.60 eV (21%)"}, "vibrations": "calculated", "log10_prefactor_per_second_at_250_C": 12.7, "notes_on_the_results": {"doubts": ["By r²SCAN+rVV10 at 250 °C its product mostly falls back, so its rate rests on the assumed further step, and would be higher if that is quicker, as when its parts move apart on the metal or one of them desorbs.", "Its saddle is very loose, or another motion's."]}}}, "SiO₂": {"cell": "1.45 nm², 101 atoms before the gas, 1×1 k-points and 540 eV", "whole_molecule": {"held_by": "2 bonds between its Hf and the face's O and 2 hydrogen bonds between its Cl and the face's H", "shortest_distances_Å": {"its Hf to the face's O": 2.32, "its Cl to the face's H": 2.36}, "its_most_stretched_bond": "Hf–Cl, by 6%", "bader_charge_of_the_bound_molecule_e": -0.04, "binding_energy_eV": {"r²SCAN+rVV10": -1.32, "rev-vdW-DF2": -1.03, "optB88-vdW": -1.28, "HSE06-D3(BJ)": -1.36, "ωB97M-V": -1.44, "spread": "0.41 eV (31%)"}, "vibrations": "calculated", "desorption": {"log10_prefactor_per_second_at_250_C": 17.4, "log10_rate_constant_per_second": {"r²SCAN+rVV10": [3.0, 5.7, 7.6], "rev-vdW-DF2": [6.4, 8.5, 9.9], "optB88-vdW": [3.5, 6.2, 8.0], "HSE06-D3(BJ)": [2.5, 5.4, 7.3], "ωB97M-V": [1.6, 4.6, 6.7], "spread": [4.8, 3.9, 3.2]}}}, "fastest_reaction_by_r²SCAN+rVV10_at_250_C": {"equation": "O–H* + HfCl₄ → O–HfCl₃* + HCl", "sort": "exchange of its Cl with the face's O–H", "lengths_at_its_top_Å": {"O–H, parting": 1.39, "H–Cl, forming": 1.43, "Hf–O, forming": 2.1}, "reaction_energy_with_the_by_product_in_the_gas_eV": {"r²SCAN+rVV10": -0.56, "rev-vdW-DF2": -0.43, "optB88-vdW": -0.59, "HSE06-D3(BJ)": -0.66, "ωB97M-V": -0.67, "spread": "0.24 eV (43%)"}, "desorption_barrier_of_the_by_product_eV": {"r²SCAN+rVV10": 0.5, "rev-vdW-DF2": 0.4, "optB88-vdW": 0.49, "HSE06-D3(BJ)": 0.43, "ωB97M-V": 0.49, "spread": "0.10 eV (20%)"}, "vibrations": "calculated", "log10_prefactor_per_second_at_250_C": 12.5}}}, "inhibitor_on_the_clean_surfaces": {"Ru(0001)": {"cell": "1.01 nm², 64 atoms before the gas, 3×3 k-points and 540 eV", "whole_molecule": {"held_by": "2 bonds between its C and the face's Ru, 2 bonds between its O and the face's Ru and 1 bond between its H and the face's Ru", "shortest_distances_Å": {"its C to the face's Ru": 2.16, "its O to the face's Ru": 2.12, "its H to the face's Ru": 1.82}, "its_most_stretched_bond": "C–O, by 12%", "bader_charge_of_the_bound_molecule_e": -0.56, "binding_energy_eV": {"r²SCAN+rVV10": -1.67, "rev-vdW-DF2": -1.35, "optB88-vdW": -1.28, "spread": "0.39 eV (23%)"}, "vibrations": "calculated", "desorption": {"log10_prefactor_per_second_at_250_C": 18.3, "log10_rate_constant_per_second": {"r²SCAN+rVV10": [-1.5, 2.3, 4.8], "rev-vdW-DF2": [2.2, 5.3, 7.4], "optB88-vdW": [3.1, 6.0, 8.0], "spread": [4.6, 3.7, 3.2]}}}, "fastest_reaction_by_r²SCAN+rVV10_at_250_C": {"equation": "butanal → C₄H₇O* + H*, by C–H scission", "doubts": ["Some of these results are doubtful; see the notes after them."], "sort": "scission of one of its C–H bonds", "lengths_at_its_top_Å": {"C–H, parting": 1.49}, "bader_charge_of_the_gas's_atoms_at_its_end_e": -0.89, "vibrations": "calculated", "log10_prefactor_per_second_at_250_C": 13.0, "notes_on_the_results": {"doubts": ["Its reaction energy is that of a lower form of the product, to which no way was calculated."]}}}, "SiO₂": {"cell": "1.45 nm², 101 atoms before the gas, 1×1 k-points and 540 eV", "whole_molecule": {"held_by": "2 hydrogen bonds between its O and the face's H", "shortest_distances_Å": {"its O to the face's H": 1.8}, "bader_charge_of_the_bound_molecule_e": 0.05, "binding_energy_eV": {"r²SCAN+rVV10": -1.19, "rev-vdW-DF2": -1.14, "optB88-vdW": -1.36, "HSE06-D3(BJ)": -1.23, "ωB97M-V": -1.19, "spread": "0.22 eV (18%)"}, "vibrations": "calculated", "desorption": {"log10_prefactor_per_second_at_250_C": 18.0, "log10_rate_constant_per_second": {"r²SCAN+rVV10": [5.1, 7.6, 9.2], "rev-vdW-DF2": [5.7, 8.1, 9.6], "optB88-vdW": [3.0, 5.9, 7.8], "HSE06-D3(BJ)": [4.6, 7.2, 8.9], "ωB97M-V": [5.1, 7.6, 9.2], "spread": [2.7, 2.2, 1.8]}}}, "fastest_reaction_by_r²SCAN+rVV10_at_250_C": {"equation": "O–H* + butanal → O–(butanal·H)*", "doubts": ["Some of these results are doubtful; see the notes after them."], "sort": "addition of the face's O–H across its C=O bond", "lengths_at_its_top_Å": {"O–H, parting": 1.63, "H–O, forming": 1.02, "C–O, forming": 2.07}, "bader_charge_of_the_gas's_atoms_at_its_end_e": -0.03, "vibrations": "calculated", "log10_prefactor_per_second_at_250_C": 12.4, "notes_on_the_results": {"doubts": ["By r²SCAN+rVV10 at 250 °C its product mostly falls back, so its rate rests on the assumed further step, and would be higher if that is quicker."]}}, "other_reactions": [{"equation": "butanal → C₄H₈O*, with new covalent bonds"}]}}, "inhibitor_layers": {"Ru(0001)": {"form": "a layer of C₄H₇O from butanal, held by C–Ru and O–Ru bonds (butanal → C₄H₇O* + ½ H₂)", "molecules_in_the_cell": 6, "molecules_per_nm2": 3.8, "height_Å": 4.8, "bonds_to_the_face": {"C–Ru": {"for_each_molecule": 3.0, "mean_Å": 2.32}, "O–Ru": {"for_each_molecule": 1.5, "mean_Å": 2.18}}, "share_of_the_face_hidden_from_above": 0.96, "widest_opening_from_above_Å": 0.7, "widest_opening_with_one_missing_Å": 2.8, "energy_of_adding_the_first_eV": {"r²SCAN+rVV10": -1.62, "rev-vdW-DF2": -1.35, "optB88-vdW": -1.27, "spread": "0.35 eV (22%)"}, "loss_by_H₂O": {"equation": "C₄H₇O* + H₂O → butanal + OH*", "doubts": ["Some of these results are doubtful; see the notes after them."], "reaction_energy_with_the_by_product_in_the_gas_eV": {"rev-vdW-DF2": 0.55, "optB88-vdW": 0.58}, "vibrations": "calculated", "log10_rate_per_molecule_per_second": {"optB88-vdW": [-0.5]}, "notes_on_the_results": {"doubts": ["This is of H₂O's binding. The face has rearranged under the bound molecule, in that 1 of its Ru–O bonds parted. The binding includes that, and no barrier to it was searched for.", "The layer is crowded, in that its weakest molecule gains 0.3 eV less than a lone one in r²SCAN+rVV10. Any one molecule's loss can relieve that, so a fast loss may only thin the layer."]}}}, "SiO₂": {"no_layer": "No layer was built, since by r²SCAN+rVV10 the whole molecule leaves within a second even at 100 °C, and no reaction that was found would leave a lasting product within an hour at 1 kPa and up to 400 °C."}}, "precursor_on_a_full_layer": {"Ru(0001)": {"cell": "1.57 nm², with 172 atoms in the slab and its layer, 2×2 k-points and a cutoff of 540 eV", "not_searched": ["The products of scission of its Hf–Cl bond didn't keep their bonds as DFT relaxed them.", "The products of an attack at the O that anchors the inhibitor, with a ligand going to the face's Ru didn't keep their bonds as DFT relaxed them."], "whole_molecule": {"held_by": "no bond or hydrogen bond, going by distances", "shortest_distances_Å": {"its Cl to an inhibitor's H": 2.87}, "height_of_its_Hf_above_the_undisturbed_layer's_highest_heavy_atom_Å": 2.0, "bader_charge_of_the_bound_molecule_e": 0.01, "binding_energy_eV": {"r²SCAN+rVV10": -0.48, "rev-vdW-DF2": -0.42, "optB88-vdW": -0.6, "spread": "0.18 eV (38%)"}, "vibrations": "estimated", "desorption": {"log10_prefactor_per_second_at_250_C": 16.5, "log10_rate_constant_per_second": {"r²SCAN+rVV10": [12.1, 12.9, "at once"], "rev-vdW-DF2": [12.8, "at once", "at once"], "optB88-vdW": [10.7, 11.8, 12.5], "spread": [2.1, null, null]}}}, "notes_on_the_results": {"doubts": ["The whole precursor binds more strongly once it has entered between the inhibitors, which is listed as a reaction."]}}}, "precursor_on_a_layer_with_one_molecule_missing": {"Ru(0001)": {"cell": "1.57 nm², with 160 atoms in the slab and its layer, 2×2 k-points and a cutoff of 540 eV", "doubts": ["Some of these results are doubtful; see the notes after them."], "not_searched": ["No further reaction was searched, since in the learned potential the precursor reacts freely with the face itself."], "whole_molecule": {"held_by": "bonding of its Hf to an inhibitor's O, bonding of its Hf to the face's Ru and bonding of its Cl to the face's Ru", "shortest_distances_Å": {"its Cl to the face's Ru": 2.43, "its Hf to the face's Ru": 2.78, "its Hf to an inhibitor's O": 2.04}, "height_of_its_Hf_above_the_undisturbed_layer's_highest_heavy_atom_Å": -1.9, "bader_charge_of_the_bound_molecule_e": -0.16, "binding_energy_eV": {"r²SCAN+rVV10": -2.58, "rev-vdW-DF2": -2.11, "optB88-vdW": -2.09, "spread": "0.49 eV (19%)"}, "vibrations": "estimated", "desorption": {"log10_prefactor_per_second_at_250_C": 17.6, "log10_rate_constant_per_second": {"r²SCAN+rVV10": [-12.4, -6.7, -2.8], "rev-vdW-DF2": [-6.8, -2.1, 1.0], "optB88-vdW": [-6.6, -1.9, 1.2], "spread": [5.8, 4.8, 4.0]}}}, "notes_on_the_results": {"doubts": ["The search moved inhibitors by up to 2.6 Å across the face, and the energies include that. No barrier to those moves was calculated, so the layer may block more than this shows."]}}}, "comparison": {"about": "These are calculated steps on ideal slabs, and no forecast of whether or where a film grows, even where the methods agree. A rule that we built on such steps called 22 of 50 published cases of selective deposition rightly (44%), where always saying “no selectivity” gets 25. What follows comes from the same states as the rates above. The precursor's uptake is how often an empty site gains it for at least a second. Where the bound molecule stays that long, every collision is assumed to count, less any that a calculated saddle before that state turns back. Otherwise it's the collisions times the chance of its likeliest reaction that leaves its central atom there. It has a range where a product can fall back or carry that atom off, or where the whole molecule, if it ignored its neighbours, would fill most sites but leaves within a second, as the further step that uses that state up takes a second or no time. Where r²SCAN+rVV10 has a by-product leave within that second, its calculated exit is the further step, and gives no range. By our own criterion the inhibitor stays where a lone molecule takes the layer's form within 100 s at 100 Pa, and then can't return to the gas within a second. A form that loses an H to a metal, or an acidic one to a bare metallic nitride's N or a metal's adsorbed O (whose hop to the metal is assumed), stays instead unless it's over 0.2 eV uphill in free energy, with that H adsorbed or gone as H₂ at 0.1 Pa, and always where we lack the H's energy. The layer is then taken to be complete, unless heat removes one of its molecules, or takes one over the top of a scission on a metal (other than a β hydrogen's), within a second, which may only thin it, and the precursor then has no rate. Nor has it where a form that wouldn't last crosses such a top, or loses one of two fragments other than H, sooner than it returns to the gas. Otherwise, where no form stays the surface is taken to be clean, though a few molecules may still break there, and where only another form does, whose layer wasn't calculated, the precursor has no rate. A layer is full by our own cut-off on what a further molecule gains, and a missing molecule's site is as it was before the inhibitor came. Further bonds, cross-links and reactions of a molecule's leftover ligands are left out, and only a few sorts of loss were searched. A form that has given off a by-product is assumed not to return, though on a hydroxylated oxide it might, by taking a neighbouring OH's proton.", "the_inhibitor's_fate": {"Ru(0001)": {"note": "These leave out its decomposition, which has no calculated rate.", "r²SCAN+rVV10": ["stays unless it decomposes", "stays unless it decomposes", "stays unless it decomposes"], "rev-vdW-DF2": ["stays unless it decomposes", "stays unless it decomposes", "stays unless it decomposes"], "optB88-vdW": ["stays unless it decomposes", "stays unless it decomposes", "stays unless it decomposes"]}, "SiO₂": {"r²SCAN+rVV10": ["reacts too slowly to stay", "reacts too slowly to stay", "reacts too slowly to stay"], "rev-vdW-DF2": ["reacts too slowly to stay", "reacts too slowly to stay", "reacts too slowly to stay"], "optB88-vdW": ["reacts too slowly to stay", "reacts too slowly to stay", "reacts too slowly to stay"], "HSE06-D3(BJ)": ["reacts too slowly to stay", "reacts too slowly to stay", "reacts too slowly to stay"], "ωB97M-V": ["reacts too slowly to stay", "reacts too slowly to stay", "reacts too slowly to stay"]}}, "log10_of_the_precursor's_uptake_on_Ru(0001)_over_that_on_SiO₂": {"without the inhibitor": {"r²SCAN+rVV10": [0.0, 0.0, 0.0], "rev-vdW-DF2": [0.1, 0.4, 1.0], "optB88-vdW": [0.0, 0.0, 0.1], "spread": [0.1, 0.4, 1.0]}}, "at_250_C": {"without the inhibitor": "By r²SCAN+rVV10, on Ru(0001) the precursor binds by 2.9 eV and stays, and is assumed to be taken up at every collision, which is an upper limit, as any barrier on its way in is left out. On SiO₂ the precursor is taken up by reacting (O–H* + HfCl₄ → O–HfCl₃* + HCl), at about 10^4 s⁻¹. Its calculated uptake is within tenfold on the two by all 3 methods. It's over 1 s⁻¹ on both by all 3 methods."}}}